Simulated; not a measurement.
{"formula": "LaAgSn2Se4", "space_group": "P2/m", "property": "Bader charges", "method": {"name": "r²SCAN+rVV10, with Bader's analysis of the density", "program": "our DFT code", "known_error": "In our tests on over 100 crystals, our DFT code's and VASP's mean charges of an element differed by 0.01 e in the median, and by about 0.3 e at most, in perchlorates, where our DFT code's match a calculation with all the electrons."}, "notes": ["Sites are numbered by element in the order of the structure's list, and are given only where an element's atoms differ by 0.05 e or more.", "A Bader charge is not an oxidation state: in a salt it's usually smaller, and in an alloy it also counts how the atoms share the space.", "Our own script averages the atoms' charges, and gives any maximum of the density on a bond between two like atoms of a non-metal or metalloid to those atoms.", "The values leave out spin–orbit coupling.", "The remaining notes are on the crystal's structure and ground state.", "r²SCAN+rVV10 puts Cu's and Ag's filled d levels too high, so such a compound's gap is typically 0.6 to 1.1 eV too narrow, and can close."], "values": {"mean_charges_e": {"Ag": 0.37, "La": 1.8, "Sn": 0.95, "Se": -1.02}, "charges_of_unlike_sites_e": {"Sn1": 1.0, "Sn2": 0.9, "Se1": -1.06, "Se2": -0.97}, "mean_basin_volumes_Å3": {"Ag": 21.3, "La": 22.0, "Sn": 23.5, "Se": 30.9}}, "structure": {"cell": {"a": 7.057, "b": 4.257, "c": 7.547, "beta": 109.54}, "sites": [["Ag", "1a", 0, 0, 0], ["La", "1e", 0.5, 0.5, 0], ["Sn", "1f", 0, 0.5, 0.5], ["Sn", "1g", 0.5, 0, 0.5], ["Se", "2m", 0.2489, 0, 0.7517], ["Se", "2n", 0.2433, 0.5, 0.243]], "relaxed_in": "r²SCAN+rVV10", "starting_structure": "a calculated one from the Alexandria database"}, "ground_state": {"method": "r²SCAN+rVV10", "program": "our DFT code", "energy_above_hull_meV_per_atom": 121, "magnetic_order": "none"}, "run_times": {"this_property": ["Our DFT code, r²SCAN+rVV10 single point with Bader charges (8 atoms, 200 k-points): 28 s on 4 vCPUs (AMD EPYC)."]}}